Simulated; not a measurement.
{"formula": "BaSn2O3", "space_group": "C2/c", "property": "point defect", "of": {"defect": "O vacancy", "site": ["O", "4e", 0, 0.6283, 0.25]}, "method": {"name": "HSE06 supercell at one k-point, with the atoms held where r²SCAN left them after a search in PBEsol, and corrected for its size", "program": "VASP 6.6.1, with our DFT code for the band gap and the permittivities, and pydefect 0.10.1 for the correction", "known_error": "Seven anion vacancies' levels were 0.5 eV from measured ones on average."}, "notes": ["Charges from +2 to 0 were calculated, in a supercell of 48 atoms whose images lie 10.2 Å apart. There, at one mean-value k-point, away from Γ, VASP relaxed nine defect structures with PBEsol, and then, with r²SCAN, the best at each charge that the defect held. A relaxation stops, often at its first step in the second functional, once it is predicted to gain under 4 meV more in the first or 8 meV in the second, and that gain is counted. One that runs out of steps may have up to 50 meV left. The size correction (after Kumagai and Oba) uses a static permittivity of 11 to 32 by axis. Of three sites it is on the one that is lowest at a charge of +2, by 0.42 and 0.44 eV in PBEsol. Its other charges were started only there, and on another site its levels may differ.", "VASP then ran HSE06 on three of the defect's structures and on the perfect cell, with the atoms held. Those are the states that were stable in r²SCAN or might become so, and the hybrid hasn't tested any other charge. The valence-band top is the perfect cell's highest level, moved by r²SCAN's step from its k-point to the true top, and the gap of 1.7 eV is HSE06's by our DFT code. These values leave out spin–orbit coupling, which hardly changes the ground state's gap.", "The remaining notes are on the crystal's structure and ground state.", "The gap in r²SCAN is typically 20 to 30% too narrow, by our tests."], "caution": "Some of these results are doubtful; see the notes after them.", "values": {"host_band_gap_eV": 1.73, "stable_charges": [2, 1, 0], "further_charges_may_be_stable": true, "transition_levels": [{"charges": "+2/+1", "above_valence_band_eV": 0.28, "below_conduction_band_eV": 1.44}, {"charges": "+1/0", "above_valence_band_eV": 0.59, "below_conduction_band_eV": 1.14}]}, "structure": {"cell": {"a": 5.69, "b": 10.822, "c": 8.15, "beta": 90.79}, "sites": [["Ba", "4e", 0, 0.0126, 0.25], ["Sn", "8f", 0.0063, 0.3238, 0.5065], ["O", "4e", 0, 0.6283, 0.25], ["O", "8f", 0.1341, 0.1419, 0.5191]], "relaxed_in": "r²SCAN", "starting_structure": "a calculated one from the Open Quantum Materials Database"}, "ground_state": {"method": "r²SCAN", "program": "our DFT code", "energy_above_hull_meV_per_atom": 83, "magnetic_order": "none"}, "notes_on_the_results": {"notes": ["As the Fermi level rises through the gap, the defect's charge goes from +2 to +1, then 0. (+2/+1) lies 0.28 eV above the valence-band top and 1.44 eV below the conduction-band bottom. (+1/0) lies 0.59 eV above the valence-band top and 1.14 eV below the conduction-band bottom. No negative state was found to be stable in the gap.", "Counting from the valence-band top, the study from r²SCAN's energies, in the same gap, has (+2/+1) at 0.18 eV; (+1/0) at 0.57 eV.", "At a charge of +2, its 2 nearest Sn (at first 2.05 Å away) move about 0.65 Å outwards. At a charge of +1, with one unpaired electron and 65% of the atoms' spin on two Sn, its 2 nearest Sn (at first 2.05 Å away) move about 0.3 Å inwards. At a charge of 0, its 2 nearest Sn (at first 2.05 Å away) move about 0.3 Å inwards.", "No run was made at a negative charge, since the search stops where PBEsol shows no level of the defect's own for more electrons, so such a state isn't ruled out. That near the valence-band top, and at so high a charge, (+2/+1) may not lie in the gap at all, given the error of the correction for the cell's size.", "The remaining notes are on the crystal's structure and ground state.", "The crystal's relaxation began in space group P-1 with 12 atoms in the primitive cell, and ended within 0.03 Å of the higher symmetry of space group C2/c."]}, "run_times": {"this_property": ["Our DFT code, r²SCAN single point (12 atoms, 48 k-points): 12 s on 4 vCPUs (AMD EPYC).", "Our DFT code, r²SCAN single point (12 atoms, 168 k-points): 12 s on 16 vCPUs (AMD EPYC).", "Our DFT code, HSE06 single point with band energies (12 atoms, 75 k-points, bands at 6 k-points): 6.8 min on 16 vCPUs (AMD EPYC).", "Our DFT code, r²SCAN single point with band energies (12 atoms, 80 k-points, bands at 4 k-points): 19 s on 4 vCPUs (AMD EPYC).", "Our DFT code, r²SCAN DFPT Γ-point phonons, permittivity and Born charges with their ground state (12 atoms, 75 k-points, further k-points of its own for the field's response): 69 s on 16 vCPUs (AMD EPYC).", "Our DFT code, r²SCAN DFPT Γ-point phonons with their ground state (12 atoms, 252 k-points): 1.8 min on 16 vCPUs (AMD EPYC).", "pydefect, finite-size charge corrections, 10 runs: 2 to 3 s each on 4 vCPUs (AMD EPYC), summing to 23 s.", "Its runs, timed or not, include those on the perfect crystal, and the semilocal search for the defect's structures."]}}